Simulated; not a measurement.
{"formula": "Rh4Cu5", "space_group": "I4/mmm", "property": "relaxed structure and formation energy", "method": {"name": "r²SCAN", "program": "dft", "known_error": "On alloys and other crystals with few anions or none in our tests, it missed measured formation enthalpies by 0.05 eV per atom and volumes by 1.5% on average. Its competing phases and elements may have used any of our builds. Put on one zero, their energies agreed within 0.13 meV per atom in nine of ten, but about one magnetic run in fifty ended in another state."}, "notes": ["A learned potential took the relaxation's first steps, and DFT finished it. No distortion of lower symmetry was looked for, except any that an order of spins or orbitals brings, so the crystal may be unstable against one.", "The hull is built from a list of measured and predicted phases of these elements, in the same method. Most of those were relaxed by a learned potential and then loosely by DFT, which in a few left the potential's cell as it was.", "In our tests the cohesive energies of 22 transition metals missed by 0.4 eV per atom on average, and a compound carries its elements' errors in proportion.", "The states at the Fermi level are averaged over about 0.1 eV.", "A label such as Cu1 counts that element's sites, in the structure's order.", "The formation energy is relative to fcc Rh and fcc Cu.", "Our list of phases has no other structure of this formula, so none was compared."], "caution": "Some of these results are doubtful; see the notes after them.", "structure": {"cell": {"a": 7.751, "c": 3.779}, "sites": [["Rh", "8i", 0.331, 0, 0], ["Cu", "2a", 0, 0, 0], ["Cu", "8h", 0.3363, 0.3363, 0]], "relaxed_in": "r²SCAN", "before_relaxation": {"source": "a calculated one from the Alexandria database", "space_group": "I4/mmm", "cell": {"a": 7.856, "c": 3.828}, "sites": [["Rh", "8i", 0.3311, 0, 0], ["Cu", "2a", 0, 0, 0], ["Cu", "8h", 0.3359, 0.3359, 0]]}}, "values": {"formation_energy_eV_per_atom": 0.068, "energy_above_hull_meV_per_atom": 68, "cohesive_energy_eV_per_atom": 4.51, "band_gap_eV": 0.0, "states_at_fermi_level_per_eV_per_atom": 1.09, "unenhanced_sommerfeld_coefficient_mJ_per_K2_per_mol_of_atoms": 2.57, "density_g_per_cm3": 10.67, "volume_Å3_per_atom": 12.61, "magnetic_order": "ferromagnetic", "kind_of_order_is_decided_in_this_method": false, "dimensions_of_bonding": 3, "is_polar": false, "nearest_neighbours_Å": {"Cu–Cu": 2.54, "Rh–Cu": 2.57}, "neighbours": {"Rh": "7 Cu (1 at 2.57, 2 at 2.61 and 4 at 2.62 Å) and 5 Rh (1 at 2.62 and 4 at 2.65 Å) [cuboctahedron]", "Cu1": "4 Rh at 2.57 Å and 8 Cu at 2.61 Å [cuboctahedron]", "Cu2": "6 Cu (2 at 2.54, 2 at 2.61 and 2 at 2.67 Å) and 6 Rh (2 at 2.61 and 4 at 2.62 Å) [cuboctahedron]"}, "lowest_mixture_of_other_formulas": [{"formula": "Cu", "share_of_atoms": 0.556}, {"formula": "Rh", "share_of_atoms": 0.444}], "energy_above_that_mixture_meV_per_atom": 68}, "notes_on_the_results": {"notes": ["The magnetic order is undecided, since the lowest states are too close to rank with confidence. DFT often gives a metal weak moments that the real one lacks, so this one's may not be real."]}, "run_times": {"relaxation_and_ground_state": ["The learned potential PET-MAD, first guess at the structure, which DFT may not use (9 atoms): 21 s on 4 vCPUs (AMD EPYC).", "r²SCAN single point, 13 runs: from 9 s (9 atoms, 320 k-points, light settings) to 99 s (18 atoms, 160 k-points, spin-polarised, light settings) on 4 vCPUs (Intel Xeon), summing to 9.2 min.", "r²SCAN single point, 10 runs (spin-polarised): from 13 s to 89 s (both of those: 18 atoms, 160 k-points, light settings) on 16 vCPUs, summing to 6.8 min.", "r²SCAN relaxation (9 atoms, 320 k-points, 5 steps): 33 s on 4 vCPUs (Intel Xeon).", "r²SCAN single point with band energies (9 atoms, 1,029 k-points, bands at 229 k-points, spin-polarised): 38 s on 16 vCPUs (Intel Xeon).", "Together these used 2.7 vCPU-hours."]}}